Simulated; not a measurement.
{"material": "monolayer MoS₂ on Nb(100)", "family": "contacts to monolayer semiconductors", "design": {"channel": "MoS2", "contact": "Nb", "face": "(100)"}, "system": "monolayer MoS₂ on Nb(100)", "channel": "MoS₂", "contact": "Nb", "contact_structure": "bcc", "contact_face": "(100)", "method": "One unstrained sheet on a slab of the contact, relaxed in r²SCAN+rVV10 by our DFT code, with 0.1 eV of Gaussian smearing, from a structure that the learned potential PET-MAD had chosen and relaxed. The free sheet's HSE06 band edges, with spin–orbit shifts from r²SCAN in VASP, are placed by the electrostatic potential at the sheet's innermost atoms. The values are the cells' weighted mean.", "check_against_measurements": {"summary": "Against published spectra of 18 monolayers on clean conductors (such as those of Bruix et al.), hole barriers were 0.20 eV off (root mean square, and 0.64 at worst), and the change from one channel to another 0.13 eV off, while three monolayer transistors' electron barriers (Xing et al. and Liu et al.) were 0.16 to 0.63 eV under the calculated ones. The change from one contact to another is much less sure: in those spectra it was 0.23 eV off, no better than predicting no change (0.20), and in devices, mostly of thicker flakes that were calculated as one sheet, it was 0.34 eV off against 0.42, a gain that rests on one laboratory's series, with only 5 of 14 large calculated changes measured at half their size or more. One more measured contact gave no result, as its relaxation didn't settle. A later comparison, with one spectrum each of MoSSe, WSSe, PtTe₂, phosphorene, arsenene and PbI₂ (such as that of Sakano et al.), was worse: their hole barriers were 0.38 eV off (0.73 for phosphorene), and a change of channel 0.41 eV, against 0.73 for predicting none. Beyond those, only the dichalcogenides of Mo and W, PtSe₂, InSe and GaSe were compared. The other properties, the metallic compounds and most of the other contacts weren't.", "properties": {"electron barrier": {"bar": "missed, with an error of 0.23 eV in a change of contact in spectra, against 0.20 for predicting no change, though it met the bar in devices and, over all the spectra, for a change of channel", "least_change_taken_as_resolved": "0.45 eV"}, "hole barrier": {"bar": "missed, with an error of 0.23 eV in a change of contact in spectra, against 0.20 for predicting no change, though it met the bar in devices and, over all the spectra, for a change of channel", "least_change_taken_as_resolved": "0.45 eV"}}, "failed": {"a barrier's change between two contacts, against spectra": "an error in a change of 0.23 eV, against a bar of 0.40 and 0.20 for predicting no change, though it beat that against devices"}}, "limits": "This is an ideal, clean and static contact to an undoped sheet, unlike a metal that is evaporated straight onto one. The free sheet's edges are moved rigidly, which leaves out the contact's screening of the gap and the mixing of their states. Barriers read from transistors can be far lower. Only pure Fe, Co and Ni have spin, and no charge density wave is looked for, though a contact's free top layer can relax into one. The sheet can shift one thin slab's work function by up to about 0.3 eV.", "caution": "Some of these results are doubtful; see the notes after them.", "definitions": "The electron barrier is the sheet's conduction edge less the Fermi level, and the hole barrier the Fermi level less its valence edge. The spacing is between the two facing planes of atoms. The work of separation parts the two without letting either relax.", "free_sheet": {"structure": "2H", "lattice_A": [3.172, 3.172], "ionisation_energy_eV": 6.305, "electron_affinity_eV": 4.228}, "values": {"electron_barrier_eV": 0.826, "hole_barrier_eV": 1.252, "work_function_of_slab_underside_eV": 3.652, "vacuum_level_change_on_adding_sheet_eV": 1.293, "rigid_work_of_separation_J_per_m2": 3.126, "spacing_between_outer_planes_A": 2.048}, "cells": [{"contact_thickness": "5 planes", "contact_strains": [0.0212, -0.0173], "area_A2": 130.73, "weight": 0.5, "values": {"electron_barrier_eV": 0.907, "hole_barrier_eV": 1.171, "work_function_of_slab_underside_eV": 3.652, "vacuum_level_change_on_adding_sheet_eV": 1.369, "rigid_work_of_separation_J_per_m2": 3.498, "spacing_between_outer_planes_A": 2.045}, "largest_force_eV_per_A": 0.012, "structure_from_learned_potential": {"cell_A": [[-9.517, 0.0, 0.0], [4.758, -13.736, 0.0], [0.0, 0.0, 25.904]], "symbols": ["Mo", "S", "S", "Mo", "S", "S", "Mo", "S", "S", "Mo", "S", "S", "Mo", "S", "S", "Mo", "S", "S", "Mo", "S", "S", "Mo", "S", "S", "Mo", "S", "S", "Mo", "S", "S", "Mo", "S", "S", "Mo", "S", "S", "Mo", "S", "S", "Mo", "S", "S", "Mo", "S", "S", "Nb", "Nb", "Nb", "Nb", "Nb", "Nb", "Nb", "Nb", "Nb", "Nb", "Nb", "Nb", "Nb", "Nb", "Nb", "Nb", "Nb", "Nb", "Nb", "Nb", "Nb", "Nb", "Nb", "Nb", "Nb", "Nb", "Nb", "Nb", "Nb", "Nb", "Nb", "Nb", "Nb", "Nb", "Nb", "Nb", "Nb", "Nb", "Nb", "Nb", "Nb", "Nb", "Nb", "Nb", "Nb", "Nb", "Nb", "Nb", "Nb", "Nb", "Nb", "Nb", "Nb", "Nb", "Nb", "Nb", "Nb", "Nb", "Nb", "Nb"], "positions_A": [[-10.595, -11.052, 17.266], [-10.619, -9.214, 18.831], [-10.569, -9.208, 15.76], [-12.23, -8.294, 17.3], [-12.334, -6.448, 18.828], [-12.272, -6.468, 15.749], [-13.945, -5.574, 17.238], [-13.902, -3.69, 18.721], [-13.924, -3.745, 15.627], [-15.53, -2.82, 17.199], [-15.434, -0.993, 18.747], [-15.567, -0.998, 15.554], [-7.502, -11.139, 17.252], [-7.536, -9.289, 18.781], [-7.165, -9.127, 14.274], [-9.054, -8.27, 17.318], [-9.162, -6.456, 18.83], [-9.447, -6.743, 14.258], [-10.744, -5.495, 17.331], [-10.782, -3.659, 18.823], [-10.653, -3.763, 15.609], [-12.299, -2.777, 17.172], [-12.336, -0.974, 18.728], [-12.297, -0.928, 15.513], [-13.895, -0.043, 17.176], [-13.827, 1.708, 18.793], [-13.829, 1.836, 15.491], [-4.403, -11.039, 17.29], [-4.336, -9.212, 18.859], [-4.388, -9.168, 15.802], [-5.977, -8.238, 17.378], [-5.949, -6.427, 18.904], [-6.138, -6.518, 15.727], [-7.56, -5.567, 17.364], [-7.549, -3.684, 18.838], [-7.709, -3.835, 15.619], [-9.163, -2.831, 17.279], [-9.129, -0.954, 18.806], [-9.079, -0.987, 15.714], [-10.724, -0.056, 17.228], [-10.71, 1.733, 18.823], [-10.639, 1.744, 15.614], [-7.506, -0.033, 17.262], [-7.493, 1.802, 18.813], [-7.515, 1.82, 15.743], [-7.07, -2.279, 13.547], [0.143, -13.738, 13.745], [-4.74, -4.616, 13.303], [-2.385, -2.432, 13.609], [-0.113, 0.053, 13.473], [-4.834, -9.157, 13.303], [-2.274, -6.805, 13.298], [0.133, -4.45, 13.482], [-2.397, -11.482, 13.26], [-0.019, -9.098, 13.426], [2.412, -6.832, 13.352], [2.252, -11.449, 13.578], [-2.385, -13.748, 11.891], [-0.016, -11.48, 11.858], [-4.742, -2.29, 11.908], [2.372, -13.764, 11.907], [-4.78, -11.451, 11.833], [-4.744, -6.892, 11.789], [-2.356, -4.57, 11.83], [0.0, -2.24, 11.885], [-2.373, -9.151, 11.816], [0.03, -6.837, 11.705], [-7.102, -4.526, 11.809], [2.352, -9.174, 11.713], [-2.379, -11.447, 10.151], [0.0, -9.158, 10.151], [0.0, -13.736, 10.151], [2.379, -11.447, 10.151], [-4.758, -9.158, 10.151], [-4.758, -4.579, 10.151], [-2.379, -2.289, 10.151], [0.0, 0.0, 10.151], [-2.379, -6.868, 10.151], [0.0, -4.579, 10.151], [-7.138, -2.289, 10.151], [2.379, -6.868, 10.151], [-2.379, -9.158, 8.462], [0.0, -6.868, 8.462], [0.0, -11.447, 8.462], [2.379, -9.158, 8.462], [-4.758, -6.868, 8.462], [-4.758, -2.289, 8.462], [2.379, -13.736, 8.462], [-4.758, -11.447, 8.462], [-2.379, -4.579, 8.462], [0.0, -2.289, 8.462], [-7.138, 0.0, 8.462], [-7.138, -4.579, 8.462], [-2.379, -6.868, 7.0], [0.0, -4.579, 7.0], [0.0, -9.158, 7.0], [2.379, -6.868, 7.0], [-4.758, -4.579, 7.0], [0.0, -13.736, 7.0], [2.379, -11.447, 7.0], [-4.758, -9.158, 7.0], [-2.379, -2.289, 7.0], [0.0, 0.0, 7.0], [-2.379, -11.447, 7.0], [-7.138, -2.289, 7.0]]}, "structure_after_dft": {"cell_A": [[-9.517, 0.0, 0.0], [4.758, -13.736, 0.0], [0.0, 0.0, 25.904]], "symbols": ["Mo", "S", "S", "Mo", "S", "S", "Mo", "S", "S", "Mo", "S", "S", "Mo", "S", "S", "Mo", "S", "S", "Mo", "S", "S", "Mo", "S", "S", "Mo", "S", "S", "Mo", "S", "S", "Mo", "S", "S", "Mo", "S", "S", "Mo", "S", "S", "Mo", "S", "S", "Mo", "S", "S", "Nb", "Nb", "Nb", "Nb", "Nb", "Nb", "Nb", "Nb", "Nb", "Nb", "Nb", "Nb", "Nb", "Nb", "Nb", "Nb", "Nb", "Nb", "Nb", "Nb", "Nb", "Nb", "Nb", "Nb", "Nb", "Nb", "Nb", "Nb", "Nb", "Nb", "Nb", "Nb", "Nb", "Nb", "Nb", "Nb", "Nb", "Nb", "Nb", "Nb", "Nb", "Nb", "Nb", "Nb", "Nb", "Nb", "Nb", "Nb", "Nb", "Nb", "Nb", "Nb", "Nb", "Nb", "Nb", "Nb", "Nb", "Nb", "Nb", "Nb"], "positions_A": [[-10.69, -11.082, 17.226], [-10.674, -9.26, 18.811], [-10.634, -9.222, 15.7], [-12.291, -8.327, 17.29], [-12.347, -6.474, 18.816], [-12.315, -6.506, 15.752], [-13.984, -5.597, 17.253], [-13.972, -3.715, 18.732], [-13.994, -3.799, 15.663], [-15.587, -2.841, 17.191], [-15.512, -1.006, 18.722], [-15.634, -1.014, 15.54], [-7.595, -11.079, 17.225], [-7.598, -9.312, 18.843], [-7.166, -9.124, 14.212], [-9.088, -8.345, 17.296], [-9.198, -6.552, 18.856], [-9.506, -6.687, 14.236], [-10.726, -5.578, 17.31], [-10.82, -3.728, 18.793], [-10.697, -3.806, 15.621], [-12.368, -2.842, 17.174], [-12.388, -1.011, 18.702], [-12.344, -1.007, 15.546], [-13.95, -0.097, 17.145], [-13.891, 1.689, 18.731], [-13.889, 1.789, 15.495], [-4.436, -11.059, 17.273], [-4.39, -9.238, 18.855], [-4.472, -9.176, 15.809], [-6.073, -8.256, 17.407], [-6.003, -6.449, 18.913], [-6.189, -6.569, 15.722], [-7.622, -5.649, 17.368], [-7.619, -3.731, 18.808], [-7.762, -3.876, 15.641], [-9.22, -2.828, 17.264], [-9.196, -0.973, 18.791], [-9.137, -1.019, 15.657], [-10.777, -0.097, 17.204], [-10.792, 1.728, 18.773], [-10.725, 1.749, 15.626], [-7.591, -0.061, 17.232], [-7.557, 1.766, 18.793], [-7.604, 1.789, 15.701], [-7.038, -2.323, 13.539], [0.092, -13.756, 13.707], [-4.732, -4.547, 13.306], [-2.328, -2.352, 13.527], [-0.162, 0.066, 13.416], [-4.815, -9.103, 13.298], [-2.338, -6.764, 13.283], [0.083, -4.377, 13.435], [-2.429, -11.433, 13.245], [-0.035, -9.065, 13.382], [2.394, -6.781, 13.337], [2.242, -11.456, 13.524], [-2.393, -13.75, 11.906], [-0.049, -11.476, 11.864], [-4.747, -2.263, 11.895], [2.356, -13.753, 11.894], [-4.77, -11.431, 11.82], [-4.762, -6.867, 11.785], [-2.374, -4.547, 11.808], [0.016, -2.219, 11.843], [-2.382, -9.133, 11.811], [0.007, -6.822, 11.706], [-7.097, -4.523, 11.799], [2.356, -9.168, 11.698], [-2.379, -11.447, 10.152], [0.0, -9.158, 10.152], [0.0, -13.736, 10.152], [2.379, -11.447, 10.152], [-4.758, -9.158, 10.152], [-4.758, -4.579, 10.152], [-2.379, -2.289, 10.152], [0.0, 0.0, 10.152], [-2.379, -6.868, 10.152], [0.0, -4.579, 10.152], [-7.138, -2.289, 10.152], [2.379, -6.868, 10.152], [-2.379, -9.158, 8.483], [0.0, -6.868, 8.483], [0.0, -11.447, 8.483], [2.379, -9.158, 8.483], [-4.758, -6.868, 8.483], [-4.758, -2.289, 8.483], [2.379, -13.736, 8.483], [-4.758, -11.447, 8.483], [-2.379, -4.579, 8.483], [0.0, -2.289, 8.483], [-7.138, 0.0, 8.483], [-7.138, -4.579, 8.483], [-2.379, -6.868, 7.048], [0.0, -4.579, 7.048], [0.0, -9.158, 7.048], [2.379, -6.868, 7.048], [-4.758, -4.579, 7.048], [0.0, -13.736, 7.048], [2.379, -11.447, 7.048], [-4.758, -9.158, 7.048], [-2.379, -2.289, 7.048], [0.0, 0.0, 7.048], [-2.379, -11.447, 7.048], [-7.138, -2.289, 7.048]]}}, {"contact_thickness": "6 planes", "contact_strains": [0.0212, -0.0173], "area_A2": 130.73, "weight": 0.5, "values": {"electron_barrier_eV": 0.744, "hole_barrier_eV": 1.334, "work_function_of_slab_underside_eV": 3.652, "vacuum_level_change_on_adding_sheet_eV": 1.216, "rigid_work_of_separation_J_per_m2": 2.755, "spacing_between_outer_planes_A": 2.051}, "largest_force_eV_per_A": 0.036, "structure_from_learned_potential": {"cell_A": [[-9.517, 0.0, 0.0], [4.758, -13.736, 0.0], [0.0, 0.0, 27.463]], "symbols": ["Mo", "S", "S", "Mo", "S", "S", "Mo", "S", "S", "Mo", "S", "S", "Mo", "S", "S", "Mo", "S", "S", "Mo", "S", "S", "Mo", "S", "S", "Mo", "S", "S", "Mo", "S", "S", "Mo", "S", "S", "Mo", "S", "S", "Mo", "S", "S", "Mo", "S", "S", "Mo", "S", "S", "Nb", "Nb", "Nb", "Nb", "Nb", "Nb", "Nb", "Nb", "Nb", "Nb", "Nb", "Nb", "Nb", "Nb", "Nb", "Nb", "Nb", "Nb", "Nb", "Nb", "Nb", "Nb", "Nb", "Nb", "Nb", "Nb", "Nb", "Nb", "Nb", "Nb", "Nb", "Nb", "Nb", "Nb", "Nb", "Nb", "Nb", "Nb", "Nb", "Nb", "Nb", "Nb", "Nb", "Nb", "Nb", "Nb", "Nb", "Nb", "Nb", "Nb", "Nb", "Nb", "Nb", "Nb", "Nb", "Nb", "Nb", "Nb", "Nb", "Nb", "Nb", "Nb", "Nb", "Nb", "Nb", "Nb", "Nb", "Nb", "Nb", "Nb", "Nb", "Nb"], "positions_A": [[-8.739, -18.192, 18.782], [-8.67, -16.393, 20.362], [-8.76, -16.354, 17.119], [-10.214, -15.4, 18.857], [-10.279, -13.596, 20.437], [-10.242, -13.568, 17.32], [-11.887, -12.729, 18.868], [-11.884, -10.832, 20.371], [-11.886, -10.853, 17.33], [-13.508, -9.902, 18.843], [-13.411, -8.076, 20.387], [-13.499, -8.07, 17.18], [-5.518, -18.191, 18.784], [-5.584, -16.391, 20.363], [-5.496, -16.353, 17.122], [-7.128, -15.524, 18.791], [-7.129, -13.643, 20.286], [-7.131, -13.608, 15.902], [-8.738, -12.604, 18.906], [-8.737, -10.812, 20.463], [-8.622, -10.832, 17.223], [-10.263, -9.899, 18.841], [-10.36, -8.076, 20.388], [-10.273, -8.069, 17.18], [-11.885, -7.144, 18.784], [-11.886, -5.334, 20.302], [-11.888, -5.259, 16.956], [-2.37, -18.187, 18.886], [-2.369, -16.301, 20.396], [-2.37, -16.325, 17.37], [-4.041, -15.401, 18.859], [-3.977, -13.596, 20.439], [-4.016, -13.57, 17.321], [-5.52, -12.606, 18.907], [-5.516, -10.814, 20.463], [-5.632, -10.834, 17.222], [-7.127, -9.963, 18.912], [-7.126, -8.071, 20.45], [-7.124, -8.092, 17.373], [-8.76, -7.164, 18.888], [-8.75, -5.327, 20.418], [-8.592, -5.429, 17.23], [-5.496, -7.16, 18.888], [-5.504, -5.325, 20.418], [-5.666, -5.428, 17.231], [-7.134, -2.339, 14.871], [0.041, -13.702, 14.945], [-4.443, -4.499, 15.326], [-2.372, -2.201, 15.214], [-0.026, 0.036, 14.947], [-4.793, -9.24, 15.133], [-2.373, -7.059, 15.355], [-0.303, -4.5, 15.324], [-2.371, -11.422, 14.89], [0.044, -9.242, 15.134], [2.381, -6.711, 15.199], [2.388, -11.32, 15.1], [-2.376, -13.757, 13.417], [0.007, -11.437, 13.433], [-4.738, -2.302, 13.476], [2.384, -13.719, 13.335], [-4.756, -11.437, 13.433], [-4.753, -6.86, 13.568], [-2.377, -4.611, 13.497], [-0.011, -2.302, 13.478], [-2.377, -9.173, 13.498], [0.001, -6.859, 13.57], [-7.134, -4.569, 13.495], [2.382, -9.083, 13.505], [-2.379, -11.447, 11.847], [0.0, -9.158, 11.847], [0.0, -13.736, 11.847], [2.379, -11.447, 11.847], [-4.758, -9.158, 11.847], [-4.758, -4.579, 11.847], [-2.379, -2.289, 11.847], [0.0, 0.0, 11.847], [-2.379, -6.868, 11.847], [0.0, -4.579, 11.847], [-7.138, -2.289, 11.847], [2.379, -6.868, 11.847], [-2.379, -9.158, 10.123], [0.0, -6.868, 10.123], [0.0, -11.447, 10.123], [2.379, -9.158, 10.123], [-4.758, -6.868, 10.123], [-4.758, -2.289, 10.123], [2.379, -13.736, 10.123], [-4.758, -11.447, 10.123], [-2.379, -4.579, 10.123], [0.0, -2.289, 10.123], [-7.138, 0.0, 10.123], [-7.138, -4.579, 10.123], [-2.379, -6.868, 8.469], [0.0, -4.579, 8.469], [0.0, -9.158, 8.469], [2.379, -6.868, 8.469], [-4.758, -4.579, 8.469], [0.0, -13.736, 8.469], [2.379, -11.447, 8.469], [-4.758, -9.158, 8.469], [-2.379, -2.289, 8.469], [0.0, 0.0, 8.469], [-2.379, -11.447, 8.469], [-7.138, -2.289, 8.469], [-2.379, -4.579, 7.0], [0.0, -2.289, 7.0], [0.0, -6.868, 7.0], [-7.138, -4.579, 7.0], [-4.758, -2.289, 7.0], [0.0, -11.447, 7.0], [2.379, -9.158, 7.0], [-4.758, -6.868, 7.0], [2.379, -13.736, 7.0], [-4.758, -11.447, 7.0], [-2.379, -9.158, 7.0], [-2.379, -13.736, 7.0]]}, "structure_after_dft": {"cell_A": [[-9.517, 0.0, 0.0], [4.758, -13.736, 0.0], [0.0, 0.0, 27.463]], "symbols": ["Mo", "S", "S", "Mo", "S", "S", "Mo", "S", "S", "Mo", "S", "S", "Mo", "S", "S", "Mo", "S", "S", "Mo", "S", "S", "Mo", "S", "S", "Mo", "S", "S", "Mo", "S", "S", "Mo", "S", "S", "Mo", "S", "S", "Mo", "S", "S", "Mo", "S", "S", "Mo", "S", "S", "Nb", "Nb", "Nb", "Nb", "Nb", "Nb", "Nb", "Nb", "Nb", "Nb", "Nb", "Nb", "Nb", "Nb", "Nb", "Nb", "Nb", "Nb", "Nb", "Nb", "Nb", "Nb", "Nb", "Nb", "Nb", "Nb", "Nb", "Nb", "Nb", "Nb", "Nb", "Nb", "Nb", "Nb", "Nb", "Nb", "Nb", "Nb", "Nb", "Nb", "Nb", "Nb", "Nb", "Nb", "Nb", "Nb", "Nb", "Nb", "Nb", "Nb", "Nb", "Nb", "Nb", "Nb", "Nb", "Nb", "Nb", "Nb", "Nb", "Nb", "Nb", "Nb", "Nb", "Nb", "Nb", "Nb", "Nb", "Nb", "Nb", "Nb", "Nb", "Nb"], "positions_A": [[-8.729, -18.179, 18.779], [-8.68, -16.366, 20.354], [-8.735, -16.335, 17.148], [-10.236, -15.387, 18.854], [-10.268, -13.547, 20.396], [-10.229, -13.532, 17.305], [-11.89, -12.653, 18.853], [-11.889, -10.784, 20.351], [-11.889, -10.818, 17.316], [-13.513, -9.882, 18.812], [-13.442, -8.059, 20.357], [-13.513, -8.034, 17.17], [-5.53, -18.18, 18.777], [-5.581, -16.367, 20.352], [-5.526, -16.335, 17.144], [-7.13, -15.457, 18.808], [-7.131, -13.641, 20.366], [-7.136, -13.584, 15.875], [-8.639, -12.612, 18.876], [-8.735, -10.813, 20.416], [-8.604, -10.822, 17.205], [-10.266, -9.88, 18.812], [-10.335, -8.058, 20.357], [-10.266, -8.034, 17.17], [-11.888, -7.145, 18.777], [-11.888, -5.331, 20.304], [-11.889, -5.281, 17.072], [-2.372, -18.137, 18.876], [-2.373, -16.268, 20.402], [-2.372, -16.294, 17.365], [-4.025, -15.387, 18.853], [-3.995, -13.548, 20.395], [-4.034, -13.532, 17.302], [-5.624, -12.613, 18.875], [-5.527, -10.814, 20.416], [-5.659, -10.823, 17.203], [-7.13, -9.897, 18.893], [-7.13, -8.043, 20.43], [-7.128, -8.076, 17.316], [-8.726, -7.138, 18.859], [-8.74, -5.309, 20.398], [-8.593, -5.375, 17.204], [-5.534, -7.137, 18.861], [-5.521, -5.308, 20.4], [-5.665, -5.374, 17.208], [-7.138, -2.286, 14.886], [0.031, -13.666, 14.939], [-4.527, -4.449, 15.226], [-2.378, -2.185, 15.186], [-0.027, 0.071, 14.939], [-4.749, -9.206, 15.105], [-2.379, -6.974, 15.306], [-0.231, -4.45, 15.233], [-2.379, -11.492, 14.936], [-0.009, -9.208, 15.104], [2.371, -6.762, 15.075], [2.381, -11.294, 15.059], [-2.379, -13.754, 13.405], [-0.008, -11.43, 13.422], [-4.742, -2.29, 13.467], [2.38, -13.71, 13.335], [-4.75, -11.429, 13.422], [-4.747, -6.851, 13.538], [-2.379, -4.591, 13.505], [-0.015, -2.291, 13.467], [-2.379, -9.165, 13.493], [-0.013, -6.852, 13.538], [-7.138, -4.553, 13.475], [2.378, -9.092, 13.46], [-2.379, -11.447, 11.86], [0.0, -9.158, 11.86], [0.0, -13.736, 11.86], [2.379, -11.447, 11.86], [-4.758, -9.158, 11.86], [-4.758, -4.579, 11.86], [-2.379, -2.289, 11.86], [0.0, 0.0, 11.86], [-2.379, -6.868, 11.86], [0.0, -4.579, 11.86], [-7.138, -2.289, 11.86], [2.379, -6.868, 11.86], [-2.379, -9.158, 10.135], [0.0, -6.868, 10.135], [0.0, -11.447, 10.135], [2.379, -9.158, 10.135], [-4.758, -6.868, 10.135], [-4.758, -2.289, 10.135], [2.379, -13.736, 10.135], [-4.758, -11.447, 10.135], [-2.379, -4.579, 10.135], [0.0, -2.289, 10.135], [-7.138, 0.0, 10.135], [-7.138, -4.579, 10.135], [-2.379, -6.868, 8.502], [0.0, -4.579, 8.502], [0.0, -9.158, 8.502], [2.379, -6.868, 8.502], [-4.758, -4.579, 8.502], [0.0, -13.736, 8.502], [2.379, -11.447, 8.502], [-4.758, -9.158, 8.502], [-2.379, -2.289, 8.502], [0.0, 0.0, 8.502], [-2.379, -11.447, 8.502], [-7.138, -2.289, 8.502], [-2.379, -4.579, 7.051], [0.0, -2.289, 7.051], [0.0, -6.868, 7.051], [-7.138, -4.579, 7.051], [-4.758, -2.289, 7.051], [0.0, -11.447, 7.051], [2.379, -9.158, 7.051], [-4.758, -6.868, 7.051], [2.379, -13.736, 7.051], [-4.758, -11.447, 7.051], [-2.379, -9.158, 7.051], [-2.379, -13.736, 7.051]]}}], "notes_on_the_results": {"notes": ["in the first cell, the atoms of the sheet's lowest plane lie from 0.80 to 2.39 Å over the contact's top plane, and the barriers are means over places that differ by up to 0.68 eV", "in the second cell, the atoms of the sheet's lowest plane lie from 0.79 to 2.28 Å over the contact's top plane, and the barriers are means over places that differ by up to 0.49 eV", "a bond in the sheet has changed by over 10%, so the barriers only say where the free sheet's edges would lie"]}, "run_times": ["starting structure from the learned potential PET-MAD, 2 runs (105 to 117 atoms): 54 to 71 s each on 16 vCPUs (Intel Xeon).", "r²SCAN+rVV10 relaxation in our DFT code, 2 runs (105 to 117 atoms): 538 to 608 s each on 60 vCPUs (AMD EPYC).", "r²SCAN+rVV10 single point in our DFT code, 2 runs (105 to 117 atoms): 141 to 191 s each on 60 vCPUs (Intel Xeon).", "r²SCAN+rVV10 single points on the whole and its two parts in our DFT code, 2 runs (105 to 117 atoms): 377 to 598 s each on 60 vCPUs (AMD EPYC, Intel Xeon)."]}